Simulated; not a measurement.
{"formula": "CuRhO2", "space_group": "R-3m", "property": "refractive index and optical absorption", "method": {"name": "r²SCAN by independent particles, moved to HSE06's gap, without excitons, local fields, phonons or spin–orbit coupling", "program": "dft", "known_error": "In our test on pyrite, in which so large a shift was set by d levels, this method put the edge of absorption over 1 eV too high."}, "notes": ["The onsets share the error of HSE06's gap. In our tests on 13 compounds of Ru, Rh or Os without moments, to which it gave under 2.3 eV, HSE06's gap was always wider than the measured one, by 0.35 eV on average.", "Coordinates of k are in the reciprocal axes of the conventional cell.", "The remaining notes are on the crystal's structure and ground state.", "r²SCAN puts Cu's and Ag's filled d levels too high, so such a compound's gap is typically 0.8 to 1.5 eV too narrow, and can close."], "caution": "Some of these results are doubtful; see the notes after them.", "values": {"refractive_index_at_long_wavelengths": 2.73, "electronic_permittivity": 7.46, "refractive_index_at_589_nm": 2.97, "refractive_index_at_589_nm_by_polarisation": {"across c": 3.02, "along c": 2.87}, "birefringence_at_long_wavelengths": 0.142, "birefringence_at_589_nm": 0.154, "abbe_number": null, "onset_of_direct_absorption_at_1_per_μm_eV": 3.01, "onset_above_band_gap_eV": 0.76, "onset_of_direct_absorption_at_10_per_μm_eV": 3.12, "direct_absorption_at_589_nm_per_μm": 0, "efficiency_of_an_ideal_solar_cell_0.5_μm_thick_by_direct_absorption_percent": 3.1}, "structure": {"cell": {"a": 3.085, "c": 17.023}, "sites": [["Cu", "3a", 0, 0, 0], ["Rh", "3b", 0, 0, 0.5], ["O", "6c", 0, 0, 0.1072]], "relaxed_in": "r²SCAN", "starting_structure": "a measured one from the Crystallography Open Database"}, "measured": ["The measured optical gap is about 1.9 eV, at an unstated temperature, by diffuse reflectance, on a powder, taken here to be of the form with space group R-3m (Gu et al., 2014).", "A measured optical gap includes the effect of vibrations, which usually narrow it, by as much as 1 eV in the widest gaps. The exciton's binding lowers it too, and only some calculations include that. It can lie above a calculated one where the gap is indirect or forbidden, or where it is read from a Tauc plot, which depends on the kind of transition that is assumed."], "ground_state": {"method": "r²SCAN", "program": "dft", "energy_above_hull_meV_per_atom": 0, "magnetic_order": "none"}, "notes_on_the_results": {"notes": ["The shift to HSE06's gap, of 1.54 eV, is probably set by d or f levels. It would then be false for the other transitions, and this spectrum far from the real one.", "Every transition is moved up by 1.54 eV, which makes the least direct gap 3.01 eV, as in HSE06. The band gap in HSE06 is 2.25 eV, and without phonons nothing is absorbed between the two.", "The transition across r²SCAN's least direct gap, at a point near k = (0, 0.31, 0.94), is weak: its Kane energy 2|p|²/m is 0.60 eV, as a mean over polarisations (0.37 across c and 1.1 along c). No transition at that point up to 3.0 eV higher has a mean Kane energy of 1 eV.", "Up to 10 eV, the mean ε₂, smoothed, has peaks of 11 at 3.8 eV, 11 at 5.4 eV and 8.3 at 8.5 eV.", "The mean index rises by 0.2431 from 656 to 486 nm, for an Abbe number of 8.1, which doesn't count, since the crystal absorbs at or near those wavelengths.", "Sunlight (AM1.5G) offers 9.7 mA/cm² above the band gap of 2.25 eV, of which a film 500 nm thick on a mirror, with no reflection at its front, absorbs 1.8. With only the radiative loss of a perfect absorber with that gap, a film's efficiency would be 3.1%. That counts only direct absorption. With so indirect a gap a real film also absorbs with a phonon's help, as silicon does, and could be far more efficient. That is as uncertain as the absorption near the edge.", "The shift exceeds the gap that it corrects, so the strength of the absorption near the edge is uncertain."]}, "run_times": {"this_property": ["HSE06 single point with band energies (4 atoms, 432 k-points, bands at 4 k-points): 32 s on 16 vCPUs (Intel Xeon).", "r²SCAN single point with independent-particle optics, 2 runs (4 atoms, 432 k-points): 8 s (1 k-point for the optics, 11 empty bands) and 90 s (17 empty bands) on 4 vCPUs.", "Together these used 15 vCPU-minutes."]}}